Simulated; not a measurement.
{"series": "Bi on In's site in different crystals", "what_changes": "the host, in order of its band gap", "about": "These values are gathered from the members' own records, and the series may have further members that aren't given here. A pair of members is compared in the methods that have both. The methods disagree on it if two put it in opposite orders, each by more than any stated margin, and it's otherwise too close to tell if one is within that margin. Signs are counted likewise. A percentage is null where the mean size is within the margin. Agreement between methods doesn't show that they're right.", "quantities": [{"quantity": "the donor level, at which it stops being positive, in eV below the conduction-band bottom", "methods_and_checks": ["Each member is one guest atom in a supercell at one k-point, corrected for the cell's size, and usually by a larger cell in r²SCAN, which in narrow gaps has four. With VASP its structures were searched for in PBEsol and relaxed in r²SCAN, with rVV10 where that is named. The hybrids HSE06 and DD-RSH-CAM, in our DFT code, start mainly from those and from each other's, and r²SCAN's levels are set against HSE06's band edges, so the three aren't independent. Spin–orbit coupling is left out. Where an element has several sites, members may be on different ones. A value that isn't settled is left out, and the members' own records have further doubts. On 104 measured levels r²SCAN was 14% of the gap off on average, which passed our mark. It missed on 3d metals on a site and in Ge. On 105 measured levels HSE06 was 13% of the gap off on average, which passed our mark. It missed on 3d metals on a site, on interstitials and in Ge. On 98 measured levels DD-RSH-CAM was 16% of the gap off on average, which passed our mark. It missed on 3d metals on a site, on interstitials, in Ge, on single acceptors, on interstitial hydrogen and on 3d metals. The tests of the method as it's run here weren't blind: the calculation, and our rules for which values count, were refined after results on those cases had been seen, though nothing was fitted to them. In earlier blind tests against measurement, all three passed our mark on hydrogen and missed it on single donors, and r²SCAN passed it on 3d metals and missed it on single acceptors. A level in the gap is never negative, so the tally of signs says nothing here."], "members": [{"member": "InN (P6_3mc)", "note": "None is counted, though there may be one, in r²SCAN. It isn't settled in HSE06 and DD-RSH-CAM."}, {"member": "InSb (F-43m)", "note": "It isn't settled in r²SCAN+rVV10.", "HSE06": 0.0, "DD-RSH-CAM": 0.07}, {"member": "In3AlAs4 (P-43m)", "r²SCAN+rVV10": 0.36, "HSE06": 0.31, "DD-RSH-CAM": 0.36}, {"member": "InP (F-43m)", "r²SCAN+rVV10": 0.65, "HSE06": 0.62, "DD-RSH-CAM": 0.58}, {"member": "In2O3 (Ia-3)", "note": "It is (+2/0) in DD-RSH-CAM.", "r²SCAN": 0.75, "HSE06": 0.86, "DD-RSH-CAM": 1.11}, {"member": "ZnInGaO4 (R3m)", "note": "It is (+2/0) in HSE06 and DD-RSH-CAM.", "r²SCAN": 1.41, "HSE06": 1.44, "DD-RSH-CAM": 1.72}, {"member": "InAl3As4 (P-43m)", "r²SCAN": 1.14, "HSE06": 1.12, "DD-RSH-CAM": 1.13}, {"member": "InAlP2 (P-4m2)", "r²SCAN": 1.31, "HSE06": 1.31, "DD-RSH-CAM": 1.3}, {"member": "InAl3P4 (P-43m)", "r²SCAN": 1.14, "HSE06": 1.15, "DD-RSH-CAM": 1.15}, {"member": "InAl7N8 (Cm)", "r²SCAN": 1.81, "HSE06": 1.85, "DD-RSH-CAM": 1.9}], "agreement": {"margin": 0.05, "all methods": {"on_each_member's_sign": {"agree": 8, "disagree": 0, "too_close_to_tell": 1}, "on_each_pair's_order": {"agree": 33, "disagree": 0, "too_close_to_tell": 3}}, "DD-RSH-CAM against HSE06": {"on_each_member's_sign": {"agree": 8, "disagree": 0, "too_close_to_tell": 1}, "on_each_pair's_order": {"agree": 33, "disagree": 0, "too_close_to_tell": 3}, "mean_difference": 0.0733, "mean_absolute_difference_as_percent_of_the_mean_size": 8.8, "mean_absolute_difference_in_changes_between_members_as_percent_of_their_mean_size": 18.0}, "r²SCAN against HSE06": {"on_each_member's_sign": {"agree": 6, "disagree": 0}, "on_each_pair's_order": {"agree": 14, "disagree": 0, "too_close_to_tell": 1}, "mean_difference": -0.0283, "mean_absolute_difference_as_percent_of_the_mean_size": 2.7, "mean_absolute_difference_in_changes_between_members_as_percent_of_their_mean_size": 13.0}, "r²SCAN+rVV10 against HSE06": {"on_each_member's_sign": {"agree": 2, "disagree": 0}, "on_each_pair's_order": {"agree": 1, "disagree": 0}, "mean_difference": 0.04, "mean_absolute_difference_as_percent_of_the_mean_size": 8.6, "mean_absolute_difference_in_changes_between_members_as_percent_of_their_mean_size": 6.5}}}, {"quantity": "formation energy from the elements at 0 K, with the Fermi level in mid-gap, in eV", "methods_and_checks": ["The guest comes from its element at 0 K, and any atom that it replaces returns to its own, so no compound limits their chemical potentials. The Fermi level is in the middle of HSE06's gap, and each method has its own lowest charge there. The elements have r²SCAN's structures and magnetic orders in each method, but for weak moments and moves worth under 0.05 eV, and any change that r²SCAN found in a larger supercell is added in each. Unless it's noted otherwise, the r²SCAN and rev-vdW-DF2 values are VASP's, shifted by our DFT code's difference from it on single points in r²SCAN. The HSE06 value comes from the same code and supercells as its levels, with no dispersion forces. The rev-vdW-DF2 value comes from single points in VASP on r²SCAN's structures and spins, at each charge within 0.5 eV of the lowest in r²SCAN. HSE06's and rev-vdW-DF2's formation energies haven't been checked against measurements."], "members": [{"member": "InN (P6_3mc)", "r²SCAN": 0.72, "rev-vdW-DF2": 0.54}, {"member": "InSb (F-43m)", "r²SCAN+rVV10": 1.29, "HSE06": 1.37, "rev-vdW-DF2": 1.09}, {"member": "InAs (F-43m)", "r²SCAN+rVV10": 1.51, "rev-vdW-DF2": 1.26}, {"member": "In3AlAs4 (P-43m)", "r²SCAN+rVV10": 1.73, "HSE06": 1.75, "rev-vdW-DF2": 1.48}, {"member": "InP (F-43m)", "note": "The charge in mid-gap is +1 in r²SCAN+rVV10, +1 in HSE06, 0 in rev-vdW-DF2.", "r²SCAN+rVV10": 2.06, "HSE06": 2.1, "rev-vdW-DF2": 1.81}, {"member": "In2O3 (Ia-3)", "r²SCAN": 1.12, "HSE06": 1.16, "rev-vdW-DF2": 0.79}, {"member": "ZnInGaO4 (R3m)", "note": "The charge in mid-gap is +1 in r²SCAN, +2 in HSE06, +1 in rev-vdW-DF2.", "r²SCAN": 2.02, "HSE06": 1.93, "rev-vdW-DF2": 1.58}, {"member": "InAl3As4 (P-43m)", "r²SCAN": 2.16, "HSE06": 2.16, "rev-vdW-DF2": 1.82}, {"member": "InAlP2 (P-4m2)", "r²SCAN": 2.25, "HSE06": 2.25, "rev-vdW-DF2": 1.87}, {"member": "InAl3P4 (P-43m)", "note": "The charge in mid-gap is +1 in r²SCAN, +1 in HSE06, 0 in rev-vdW-DF2.", "r²SCAN": 2.37, "HSE06": 2.38, "rev-vdW-DF2": 2.04}, {"member": "InAl7N8 (Cm)", "r²SCAN": 3.69, "HSE06": 3.75, "rev-vdW-DF2": 3.38}], "agreement": {"margin": 0.1, "all methods": {"on_each_member's_sign": {"agree": 11, "disagree": 0}, "on_each_pair's_order": {"agree": 41, "disagree": 0, "too_close_to_tell": 4}}, "HSE06 against rev-vdW-DF2": {"on_each_member's_sign": {"agree": 9, "disagree": 0}, "on_each_pair's_order": {"agree": 32, "disagree": 0, "too_close_to_tell": 4}, "mean_difference": 0.332, "mean_absolute_difference_as_percent_of_the_mean_size": 18.9, "mean_absolute_difference_in_changes_between_members_as_percent_of_their_mean_size": 6.2}, "r²SCAN against rev-vdW-DF2": {"on_each_member's_sign": {"agree": 7, "disagree": 0}, "on_each_pair's_order": {"agree": 20, "disagree": 0, "too_close_to_tell": 1}, "mean_difference": 0.33, "mean_absolute_difference_as_percent_of_the_mean_size": 19.2, "mean_absolute_difference_in_changes_between_members_as_percent_of_their_mean_size": 8.2}, "r²SCAN+rVV10 against rev-vdW-DF2": {"on_each_member's_sign": {"agree": 4, "disagree": 0}, "on_each_pair's_order": {"agree": 6, "disagree": 0}, "mean_difference": 0.237, "mean_absolute_difference_as_percent_of_the_mean_size": 16.8, "mean_absolute_difference_in_changes_between_members_as_percent_of_their_mean_size": 6.3}}}]}